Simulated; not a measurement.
{"formula": "LiTiV2O6", "space_group": "P1", "property": "relaxed structure and formation energy", "method": {"name": "r²SCAN+U (U = 1.4 eV on Ti and 1 eV on V)", "program": "dft", "known_error": "On oxides and halides with a U in our tests, it missed measured formation enthalpies by 0.03 eV per atom and volumes by 1% on average. Its competing phases and elements may have used any of our builds. Put on one zero, their energies agreed within 0.13 meV per atom in nine of ten, but about one magnetic run in fifty ended in another state."}, "notes": ["A learned potential took the relaxation's first steps, and DFT finished it. No distortion of lower symmetry was looked for, except any that an order of spins or orbitals brings, so the crystal may be unstable against one.", "The hull is built from a list of measured and predicted phases of these elements, in the same method. Most of those were relaxed by a learned potential and then loosely by DFT, which in a few left the potential's cell as it was.", "The energies of the metals with a U, and of O₂, F₂ and Cl₂, each have a shift that is fitted to measured formation enthalpies.", "A label such as V1 counts that element's sites, in the structure's order.", "The formation energy is relative to bcc Li, Ti's fitted energy, V's fitted energy and O₂'s fitted energy.", "In our tests on oxides, the gap in r²SCAN with a U missed measured ones by 0.5 eV on average, and was about as often too wide as too narrow.", "r²SCAN+U can choose the wrong magnetic order, or give one to a crystal that really has none."], "caution": "Some of these results are doubtful; see the notes after them.", "structure": {"cell": {"a": 4.962, "b": 4.988, "c": 5.383, "alpha": 62.99, "beta": 63.1, "gamma": 60.96}, "sites": [["Li", "1a", 0, 0, 0], ["Ti", "1a", 0.491, 0.5176, 0.4861], ["V", "1a", 0.2051, 0.2129, 0.3596], ["V", "1a", 0.7016, 0.7143, 0.8728], ["O", "1a", 0.1083, 0.8093, 0.6517], ["O", "1a", 0.3307, 0.5828, 0.1664], ["O", "1a", 0.4198, 0.1282, 0.6441], ["O", "1a", 0.5787, 0.926, 0.1684], ["O", "1a", 0.7936, 0.4452, 0.6485], ["O", "1a", 0.9334, 0.3268, 0.1727]], "relaxed_in": "r²SCAN+U (U = 1.4 eV on Ti and 1 eV on V)", "before_relaxation": {"source": "a calculated one from the Alexandria database", "space_group": "P1", "cell": {"a": 5.028, "b": 5.065, "c": 5.471, "alpha": 62.93, "beta": 63.4, "gamma": 60.81}, "sites": [["Li", "1a", 0, 0, 0], ["Ti", "1a", 0.4953, 0.5217, 0.4765], ["V", "1a", 0.2093, 0.214, 0.3554], ["V", "1a", 0.7058, 0.7166, 0.8637], ["O", "1a", 0.1183, 0.8086, 0.6425], ["O", "1a", 0.334, 0.5854, 0.1612], ["O", "1a", 0.4278, 0.1313, 0.6329], ["O", "1a", 0.583, 0.9251, 0.163], ["O", "1a", 0.7992, 0.4447, 0.6375], ["O", "1a", 0.9361, 0.3292, 0.1639]]}}, "values": {"formation_energy_eV_per_atom": -2.717, "energy_above_hull_meV_per_atom": 31, "band_gap_eV": 0.87, "gap_is_direct": false, "least_direct_gap_eV": 0.95, "density_g_per_cm3": 4.24, "volume_Å3_per_atom": 9.91, "magnetic_order": "ferromagnetic", "kind_of_order_is_decided_in_this_method": true, "net_moment_μB_per_formula_unit": 3.0, "dimensions_of_bonding": 3, "is_polar": true, "nearest_neighbours_Å": {"V–O": 1.77, "Ti–O": 1.87, "Li–O": 2.01}, "neighbours": {"Li": "6 O at 2.01 to 2.30 Å [LiO₆ octahedron, uneven bonds, angles 73 to 107°]", "Ti": "6 O at 1.87 to 2.16 Å [TiO₆ octahedron, uneven bonds, angles 77 to 106°]", "V1": "6 O at 1.77 to 2.10 Å [VO₆ octahedron, uneven bonds, angles 82 to 101°]", "V2": "6 O at 1.96 to 2.09 Å [VO₆ octahedron, angles 80 to 96°]", "O1, O2, O3 and O4": "1 Ti at 1.87 to 2.07 Å, 2 V at 1.89 to 2.04 Å and 1 Li at 2.01 to 2.23 Å", "O5": "1 Ti at 1.88 Å, 2 V at 1.96 and 2.10 Å and 1 Li at 2.30 Å", "O6": "2 V at 1.77 and 2.09 Å, 1 Li at 2.05 Å and 1 Ti at 2.16 Å"}, "shortest_distances_of_other_pairs_Å": {"Ti–V": 2.81, "Li–V": 2.92, "Li–Ti": 3.6, "V–V": 3.64}, "lowest_mixture_of_other_formulas": [{"formula": "TiO2", "space_group": "I4_1/amd", "share_of_atoms": 0.3, "formation_energy_eV_per_atom": -3.301, "structure_is_from": "the Materials Project"}, {"formula": "V3O5", "space_group": "P-1", "share_of_atoms": 0.267, "formation_energy_eV_per_atom": -2.519, "structure_is_from": "the Materials Project"}, {"formula": "Li3VO4", "space_group": "Pmn2_1", "share_of_atoms": 0.267, "formation_energy_eV_per_atom": -2.5, "structure_is_from": "the Materials Project"}, {"formula": "V2O3", "space_group": "C2/c", "share_of_atoms": 0.167, "formation_energy_eV_per_atom": -2.517, "structure_is_from": "the Materials Project"}], "energy_above_that_mixture_meV_per_atom": 31}, "notes_on_the_results": {"notes": ["Through its 6 O, Li shares a face with 1 V, edges with 3 V, and corners with 6 Ti and 3 V. Through its 6 O, Ti shares a face with 1 V, edges with 3 V, and corners with 6 Li and 3 V. Through its 6 O, V1 shares a face with 1 Li, edges with 3 Ti, and corners with 3 Li and 6 V (V–O–V 132 to 142°). Through its 6 O, V2 shares a face with 1 Ti, edges with 3 Li, and corners with 3 Ti and 6 V (V–O–V 132 to 142°).", "The TiO₂ in the mixture lies 8 meV per atom below its usual form, which is in space group P4_2/mnm (COD 9001681).", "Another structure of this formula, one from the Materials Project in space group Cm, lies 59 meV per atom above the crystal.", "Occupations of the d shells' natural orbitals, out of 1 for each spin, with U = 1.4 eV on Ti and 1 eV on V: Ti, majority 0.31, 0.29, 0.20, 0.18, 0.17 and minority 0.29, 0.28, 0.17, 0.16 × 2; V1, majority 0.96, 0.36, 0.30, 0.28, 0.25 and minority 0.30, 0.27, 0.17 × 2, 0.11; V2, majority 0.95, 0.94, 0.29, 0.22, 0.17 and minority 0.23, 0.20, 0.11, 0.08, 0.07.", "The electrons with a U may settle in several states, and this is the lowest that a search found in this cell.", "The band gap is indirect, from a point near k = (0.15, 0.55, 0.5) to the zone-boundary point k = (0.5, 0.5, 0). Both edges of the gap belong to the majority spin. The least direct gap within one spin lies at a point near k = (−0.21, 0.38, 0.33). Here k is in the reciprocal axes of the conventional cell."]}, "run_times": {"relaxation_and_ground_state": ["The learned potential PET-OMat, first guess at the structure, which DFT may not use (10 atoms): 8 s on 4 vCPUs (AMD EPYC).", "r²SCAN+U single point, 5 runs (10 atoms): from 7 s to 29 s (both of those: 60 k-points, spin-polarised, light settings) on 4 vCPUs, summing to 81 s.", "r²SCAN+U single point, 23 runs (spin-polarised): from 8 s (10 atoms, 210 k-points, light settings) to 64 s (20 atoms, 240 k-points) on 16 vCPUs, summing to 11 min.", "r²SCAN+U search for the lowest filling of the orbitals, 2 runs (10 atoms, 3×3×3 k-mesh, spin-polarised, light settings): 10 to 56 s each on 4 vCPUs.", "r²SCAN+U relaxation, 6 runs (spin-polarised): from 34 s (10 atoms, 448 k-points, 2 steps) to 1.9 min (10 atoms, 210 k-points, 10 steps) on 16 vCPUs, summing to 5.3 min.", "r²SCAN+U single point with band energies, 3 runs (10 atoms, 480 k-points, spin-polarised): from 32 s (bands at 30 k-points) to 73 s (bands at 656 k-points) on 16 vCPUs (Intel Xeon), summing to 2.4 min.", "Together these used 5.1 vCPU-hours."]}}